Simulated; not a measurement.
{"formula": "InSb", "space_group": "F-43m", "property": "relaxed structure and ground state", "method": {"name": "MS2", "program": "VASP 6.6.1", "in_general": "The crystal is relaxed with density functional theory in VASP, a plane-wave PAW code, using MS2, a meta-GGA functional, with spin. DFT starts from a learned potential's guess (PET-MAD or PET-OMat) where that lies near the starting structure, and from the starting structure too where the guess goes far. A few collinear magnetic orders are tried wherever a moment survives, and the relaxation keeps the starting symmetry unless such an order lowers it. All this is at 0 K, for perfectly ordered crystals, without zero-point energy, spin–orbit coupling, a Hubbard U or long-range dispersion forces. VASP gives the energies, forces and stresses, and our own optimiser moves the atoms and the cell, with the stress corrected for the finite cutoff. In our tests, runs on one structure settled in states up to 0.17 eV per atom apart, and volumes were up to 8% too small."}, "values": {"volume_Å3_per_atom": 34.74, "density_g_per_cm3": 5.65, "formation_energy_eV_per_atom": -0.087, "band_gap_eV": 0.0, "magnetic_order": "none"}, "structure": {"cell": {"a": 6.526}, "sites": [["In", "4a", 0, 0, 0], ["Sb", "4c", 0.25, 0.25, 0.25]], "relaxed_in": "MS2", "starting_structure": "a measured one from the Crystallography Open Database", "before_relaxation": {"space_group": "F-43m", "cell": {"a": 6.487}, "sites": [["In", "4a", 0, 0, 0], ["Sb", "4c", 0.25, 0.25, 0.25]]}}, "measured": ["Measured at an unlisted temperature: a = 6.478 Å (Wyckoff, Crystal Structures, volume 1, 1963; COD 9008853). The relaxed volume is 2.2% larger.", "The calculation began from the structure of COD 1538815 (Kolm et al., Physical Review 108, 965, 1957)."], "notes_on_the_results": {"notes": ["Relaxed InSb: space group F-43m, 2 atoms in the primitive cell, 34.74 Å³ per atom, 5.65 g/cm³", "Neighbours: In has 4 Sb at 2.83 Å [tetrahedron]. Sb has 4 In at 2.83 Å [tetrahedron].", "Formation energy: −0.087 eV per atom, from tetragonal In (space group I4/mmm) and rhombohedral Sb (space group R-3m).", "Magnetism: no moments survive from a start with parallel spins.", "Band gap (MS2): none, or under 0.05 eV, as the valence and conduction bands touch or nearly do. The density of states at the Fermi level, averaged over about 0.1 eV, is under 0.02 per eV per atom."]}, "run_times": {"this_calculation": ["VASP, MS2 single point (2 atoms, 4×4×4 k-mesh, spin-polarised, light settings): 58 s on 4 vCPUs (AMD EPYC).", "The learned potential PET-OMat, finite-difference Hessian to precondition DFT's relaxation, 2 runs (2 atoms): 8 to 13 s each on 4 vCPUs.", "VASP, MS2 relaxation, 2 runs (2 atoms, 3 steps): 2.7 min (9×9×9 k-mesh) and 4.5 min (12×12×12 k-mesh) on 4 vCPUs (AMD EPYC).", "VASP, MS2 single point with band energies (2 atoms, 9×9×9 k-mesh, bands at 256 k-points): 5.8 min on 4 vCPUs (AMD EPYC).", "Together these used 57 vCPU-minutes."]}}